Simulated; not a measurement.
{"formula": "Y2ScCrS6", "space_group": "P2_1/c", "property": "band gap", "method": {"name": "HSE06, without phonons or spin–orbit coupling", "program": "dft", "known_error": "In our tests on 44 magnetic insulators of 3d metals, HSE06 missed the measured gap, mostly an edge of absorption, by 0.7 eV on average, and was usually too wide."}, "notes": ["Whether the gap is direct is judged in the zone of the magnetic cell, which is twice as large as the crystal's primitive cell and folds its bands.", "HSE06 can open a false gap in a magnetic chalcogenide, pnictide or intermetallic compound of V, Cr, Fe, Co or Ni that is really a metal, or make a real gap far too wide: in one of our tests three times the measured one.", "The remaining notes are on the crystal's structure and ground state.", "r²SCAN can choose the wrong magnetic order, or give one to a crystal that really has none."], "structure": {"cell": {"a": 6.299, "b": 6.89, "c": 11.112, "beta": 123.37}, "sites": [["Y", "4e", 0.2931, 0.1009, 0.7538], ["Sc", "2a", 0, 0, 0], ["Cr", "2d", 0.5, 0, 0.5], ["S", "4e", 0.1251, 0.0384, 0.2591], ["S", "4e", 0.2491, 0.6801, 0.0642], ["S", "4e", 0.3929, 0.1928, 0.0634]], "relaxed_in": "r²SCAN", "starting_structure": "a calculated one from the Alexandria database"}, "values": {"band_gap_eV": 2.13, "gap_type": "direct", "least_direct_gap_eV": 2.13}, "ground_state": {"method": "r²SCAN", "program": "dft", "energy_above_hull_meV_per_atom": 18, "band_gap_eV": 1.49, "magnetic_order": "antiferromagnetic"}, "run_times": {"this_property": ["HSE06 single point with band energies (40 atoms, 12 k-points, bands at 8 k-points, spin-polarised): 4.4 min on 32 vCPUs (AMD EPYC)."]}}